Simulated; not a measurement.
{"material": "amorphous Si₇₁Li₂₉ oxide", "nominal_atomic_percent": {"Li": 11.31, "O": 61.01, "Si": 27.68}, "how_its_cells_were_made": "The learned potential PET-MAD-S 1.6 cooled 6 melts of about 100 atoms (starting temperature 4100 to 4400 K) at 110 to 120 K/ps, with its pressure corrected to DFT's, to 45% of their starting temperature, and then to 300 K in a few ps. VASP, in r²SCAN+rVV10 without spin, then relaxed each glass's atoms and volume at 0 K. Springs kept the hot anions from pairing. So fast a quench leaves more disorder than a real glass has, and the composition may really crystallise or unmix.", "cell": "Number 1 of 6. One cell's values scatter about the glass's.", "atoms_in_the_cell": {"Li": 12, "O": 62, "Si": 28}, "structure": {"method": "A learned potential's quench, last relaxed in r²SCAN+rVV10 by our DFT code.", "cubic_cell_side_angstrom": 10.754, "positions_angstrom": {"Li": [[0.62, 6.05, 7.84], [0.97, 9.02, 3.0], [0.22, 3.68, 2.3], [6.66, 6.92, 1.04], [4.69, 0.96, 10.07], [2.94, 3.37, 9.87], [3.9, 7.37, 2.35], [4.23, 5.79, 9.91], [1.59, 7.62, 5.1], [3.06, 2.1, 1.75], [7.59, 1.31, 8.34], [6.06, 3.54, 9.71]], "O": [[4.72, 5.13, 2.72], [6.63, 8.01, 7.66], [0.52, 0.68, 0.43], [7.32, 9.02, 3.79], [7.57, 5.68, 8.47], [3.07, 5.16, 6.6], [8.01, 10.08, 8.38], [5.34, 8.35, 1.7], [0.38, 6.97, 10.2], [0.09, 2.37, 9.31], [9.14, 7.1, 4.17], [7.39, 1.9, 1.51], [2.87, 9.92, 6.55], [0.44, 9.31, 7.34], [0.09, 7.57, 1.81], [0.3, 5.48, 3.54], [0.3, 6.48, 6.01], [9.51, 8.84, 10.34], [8.43, 7.8, 1.65], [2.17, 5.09, 9.46], [9.86, 4.69, 8.63], [0.36, 9.07, 4.71], [5.69, 1.93, 8.61], [1.62, 2.51, 2.81], [3.25, 2.79, 7.82], [4.53, 4.1, 0.1], [2.26, 9.65, 0.32], [8.83, 3.93, 2.68], [9.18, 4.7, 5.19], [9.52, 0.09, 5.95], [6.72, 4.1, 4.24], [8.88, 0.75, 10.14], [5.05, 5.99, 7.92], [0.38, 1.88, 5.09], [8.93, 8.48, 6.45], [4.74, 9.75, 4.69], [6.78, 4.37, 1.44], [7.08, 9.65, 0.02], [5.32, 3.7, 6.65], [3.0, 1.54, 10.72], [2.58, 8.45, 8.67], [5.19, 5.95, 5.23], [3.03, 7.14, 0.1], [8.92, 6.09, 0.02], [6.86, 10.15, 6.06], [5.92, 6.89, 10.11], [2.21, 7.36, 3.23], [7.98, 3.71, 10.23], [5.33, 0.26, 1.2], [4.6, 1.14, 6.26], [0.89, 3.77, 7.16], [1.85, 0.19, 8.82], [2.61, 3.08, 5.25], [6.79, 6.56, 3.22], [6.36, 0.68, 3.64], [8.53, 2.23, 4.72], [4.58, 9.4, 10.1], [9.73, 2.78, 0.89], [1.52, 5.43, 1.31], [2.7, 0.66, 4.39], [4.96, 2.56, 2.24], [9.41, 2.39, 7.16]], "Si": [[8.59, 5.08, 9.57], [4.77, 2.32, 7.35], [1.94, 0.39, 10.45], [10.13, 5.99, 4.83], [6.33, 6.74, 8.61], [6.05, 1.33, 2.2], [1.69, 6.1, 10.56], [2.42, 3.69, 6.71], [8.42, 9.94, 9.96], [6.34, 10.06, 4.51], [4.69, 5.21, 6.57], [8.0, 7.66, 3.2], [10.43, 3.28, 8.07], [9.68, 1.64, 5.69], [10.15, 1.66, 10.59], [1.09, 6.47, 2.52], [3.72, 0.01, 5.47], [5.2, 4.06, 1.55], [5.88, 5.42, 3.86], [9.78, 7.47, 0.5], [5.61, 9.47, 0.65], [3.14, 8.62, 10.18], [1.91, 9.68, 7.82], [7.62, 9.15, 7.09], [10.25, 9.36, 6.0], [8.14, 3.36, 1.23], [8.31, 3.76, 4.2], [1.8, 2.04, 4.29]]}}, "density": {"method": "The volume that VASP's r²SCAN+rVV10 gave after the learned potential's quench.", "known_error": "It was 4% from the measured density (root mean square) in 45 oxide glasses and dense films.", "g_per_cm3": 2.49}, "thermal_conductivity": {"method": "Calculated by the harmonic theory of Allen and Feldman, in r²SCAN+rVV10 without spin, by our plane-wave PAW DFT code. That relaxed the cell's atoms again at its volume, to 0.003 eV/Å, and found its force constants by perturbation theory, at 500 eV and Γ. They were interpolated to 4×4×4 wavevectors, with the long-ranged forces of the Born charges. A mode's diffusivity sums its couplings to the others by the heat flux, and we gave that sum's delta function a Gaussian's standard deviation of 1.4 meV, which is four spacings of the lower half of the modes. The modes have Bose–Einstein statistics, and the structure is frozen at every temperature. Anharmonicity, the long free paths of sound waves, any electrons' heat and a film's interfaces are left out.", "known_error": "It usually reads low, and it failed its check on films. For about 55 bulk oxide glasses at room temperature, it gave a median 0.8 of the measured value, and 0.65 to 1.1 for eight in ten. About a quarter of those were measured as diffusivities, which we multiplied by our own heat capacities. For 19 oxide and nitride films the median was 0.8 too, but that range was 0.5 to 1.6, and it predicted the changes between one laboratory's films no better than assuming none. In–Zn and In–Ga–Zn oxides read 0.45 to 0.75, and no oxide of Hf or Zr could be checked. Other temperatures are nearly unchecked, and the cold values can be much lower still, as Si₃N₄'s was at 100 K.", "at_300_k_w_per_m_k": 1.0, "along_x_y_and_z_at_300_k_w_per_m_k": [1.04, 0.986, 0.975], "by_temperature_w_per_m_k": {"100 K": 0.463, "150 K": 0.669, "200 K": 0.816, "250 K": 0.922, "300 K": 1.0, "400 K": 1.11, "500 K": 1.17, "600 K": 1.22}}, "dielectric_response": {"method": "Perturbation theory in r²SCAN+rVV10 by our DFT code, on a shifted 2×2×2 mesh, with the ions' part from the harmonic modes at Γ. One soft mode can dominate that part in a cell.", "known_error": "These weren't themselves checked against measurements. In 356 oxide cells both constants were a median 2% above those of a method in VASP, whose static constant erred by about 25% against measured oxides. That one was 1.6 to 1.8 times too high for five of nine films with much La or Zr, and only 0.4 to 0.6 of the four highest measured constants, those of Nb₂O₅, SrTa₂O₆, LaLuO₃ and a bismuth borate.", "electronic_dielectric_constant": 2.38, "static_dielectric_constant": 6.02, "mean_born_charges_e": {"Li": 1.07, "O": -1.65, "Si": 3.19}}, "run_times": ["r²SCAN+rVV10 relaxation, perturbation theory with a field and Allen–Feldman sums in our DFT code (102 atoms): 349 s on 16 vCPUs (AMD EPYC)."]}